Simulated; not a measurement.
{"formula": "Pd6Sn2Sb", "space_group": "P-62m", "property": "relaxed structure and formation energy", "method": {"name": "r²SCAN", "program": "dft", "known_error": "On alloys and other crystals with few anions or none in our tests, it missed measured formation enthalpies by 0.05 eV per atom and volumes by 1.5% on average. Its competing phases and elements may have used any of our builds. Put on one zero, their energies agreed within 0.13 meV per atom in nine of ten, but about one magnetic run in fifty ended in another state."}, "notes": ["A learned potential took the relaxation's first steps, and DFT finished it. No distortion of lower symmetry was looked for, except any that an order of spins or orbitals brings, so the crystal may be unstable against one.", "The values with spin–orbit coupling rest on a further run, with no atom moved. All the others leave it out.", "The hull is built from a list of measured and predicted phases of these elements, in the same method. Most of those were relaxed by a learned potential and then loosely by DFT, which in a few left the potential's cell as it was.", "In our tests the cohesive energies of 22 transition metals missed by 0.4 eV per atom on average, and a compound carries its elements' errors in proportion.", "The states at the Fermi level are averaged over about 0.1 eV.", "A label such as Pd1 counts that element's sites, in the structure's order.", "The formation energy is relative to fcc Pd (ferromagnetic in r²SCAN, unlike the real metal; the moments lower that metal by about 10 meV per Pd atom), grey Sn and rhombohedral Sb.", "Our list of phases has no other structure of this formula, so none was compared.", "r²SCAN puts grey tin, the reference for Sn, about 0.1 eV per atom too far below white tin, the metal (against the real difference in Mehl et al., arXiv:2010.07168). So a metal's formation energy can be about 0.1 eV too high for each Sn atom, as our fit to measured intermetallics also finds, with a wide scatter. That changes its energy above the hull only where elemental Sn is a competing phase."], "structure": {"cell": {"a": 7.359, "c": 3.292}, "sites": [["Pd", "3f", 0.2886, 0, 0], ["Pd", "3g", 0.6241, 0, 0.5], ["Sn", "2c", "1/3", "2/3", 0], ["Sb", "1b", 0, 0, 0.5]], "relaxed_in": "r²SCAN", "before_relaxation": {"source": "a calculated one from the Alexandria database", "space_group": "P-62m", "cell": {"a": 7.429, "c": 3.31}, "sites": [["Pd", "3f", 0.2883, 0, 0], ["Pd", "3g", 0.6248, 0, 0.5], ["Sn", "2c", "1/3", "2/3", 0], ["Sb", "1b", 0, 0, 0.5]]}}, "values": {"formation_energy_eV_per_atom": -0.501, "energy_above_hull_meV_per_atom": 0, "cohesive_energy_eV_per_atom": 4.24, "band_gap_eV": 0.0, "states_at_fermi_level_per_eV_per_atom": 0.22, "unenhanced_sommerfeld_coefficient_mJ_per_K2_per_mol_of_atoms": 0.52, "density_g_per_cm3": 10.73, "volume_Å3_per_atom": 17.16, "magnetic_order": "none", "formation_energy_with_spin_orbit_eV_per_atom": -0.494, "band_gap_with_spin_orbit_eV": 0.0, "states_at_fermi_level_with_spin_orbit_per_eV_per_atom": 0.22, "dimensions_of_bonding": 3, "is_polar": false, "nearest_neighbours_Å": {"Pd–Sn": 2.63, "Pd–Sb": 2.69}, "neighbours": {"Pd1": "2 Sn at 2.63 Å, 2 Sb at 2.69 Å and 8 Pd (2 at 2.97, 4 at 3.00 and 2 at 3.29 Å)", "Pd2": "1 Sb at 2.77 Å, 4 Sn at 2.84 Å and 8 Pd (2 at 2.97, 4 at 3.00 and 2 at 3.29 Å)", "Sn": "9 Pd (3 at 2.63 and 6 at 2.84 Å) and 2 Sn at 3.29 Å", "Sb": "9 Pd (6 at 2.69 and 3 at 2.77 Å)"}, "shortest_distances_of_other_pairs_Å": {"Sb–Sb": 3.29}, "lowest_mixture_of_other_formulas": [{"formula": "Pd2Sn", "space_group": "Pnma", "share_of_atoms": 0.667, "formation_energy_eV_per_atom": -0.528, "structure_is_from": "the Materials Project"}, {"formula": "Pd2Sb", "space_group": "Cmc2_1", "share_of_atoms": 0.333, "formation_energy_eV_per_atom": -0.446, "structure_is_from": "the Materials Project"}], "energy_above_that_mixture_meV_per_atom": -1}, "notes_on_the_results": {"notes": ["The relaxed crystal is itself among the listed phases, one from OQMD.", "No lower state came from starting with parallel spins."]}, "run_times": {"relaxation_and_ground_state": ["The learned potential PET-MAD, first guess at the structure, which DFT may not use (9 atoms): 15 s on 4 vCPUs (AMD EPYC).", "r²SCAN single point, 5 runs (9 atoms): from 11 s (275 k-points, light settings) to 27 s (735 k-points) on 4 vCPUs (AMD EPYC), summing to 88 s.", "r²SCAN relaxation (9 atoms, 275 k-points, 5 steps): 24 s on 4 vCPUs (AMD EPYC).", "r²SCAN single point with band energies (9 atoms, 324 k-points, bands at 144 k-points): 16 s on 16 vCPUs (AMD EPYC).", "r²SCAN single point with density of states (9 atoms, 144 k-points, 1,152-point k-mesh for the density of states): 25 s on 4 vCPUs (AMD EPYC).", "r²SCAN+SOC single point with density of states (9 atoms, 144 k-points, 1,152-point k-mesh for the density of states): 23 s on 16 vCPUs (AMD EPYC).", "Together these used 21 vCPU-minutes."]}}